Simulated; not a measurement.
{"formula": "YHS", "space_group": "P-6m2", "property": "refractive index and optical absorption", "method": {"name": "r²SCAN by independent particles, moved to HSE06's gap, without excitons, local fields, phonons or spin–orbit coupling", "program": "dft", "known_error": "In our tests on 54 crystals with direct gaps over 1.2 eV, it missed the refractive index measured below the gap by 3% on average, while Abbe numbers were about a quarter too high, and absorption near the edge was often only half the measured."}, "notes": ["The onsets share the error of HSE06's gap. In our tests on 150 semiconductors to which it gave 1 to 4 eV, HSE06 missed the measured gap by 0.3 eV on average, and was up to about 1 eV too narrow in ionic ones.", "The remaining notes are on the crystal's structure and ground state.", "The gap in r²SCAN is typically 20 to 30% too narrow, by our tests."], "caution": "Some of these results are doubtful; see the notes after them.", "structure": {"cell": {"a": 3.745, "c": 3.749}, "sites": [["Y", "1a", 0, 0, 0], ["H", "1c", "1/3", "2/3", 0], ["S", "1f", "2/3", "1/3", 0.5]], "relaxed_in": "r²SCAN", "starting_structure": "a calculated one, made by putting other elements into a structure from the Materials Project or the Crystallography Open Database and relaxing it with the learned potential PET-OMat"}, "values": {"refractive_index_at_long_wavelengths": 2.58, "electronic_permittivity": 6.68, "refractive_index_at_589_nm": 2.73, "refractive_index_at_589_nm_by_polarisation": {"across c": 2.75, "along c": 2.7}, "birefringence_at_long_wavelengths": 0.025, "birefringence_at_589_nm": 0.049, "abbe_number": null, "onset_of_direct_absorption_at_1_per_μm_eV": 3.07, "onset_above_band_gap_eV": 0.57, "onset_of_direct_absorption_at_10_per_μm_eV": 3.98, "direct_absorption_at_589_nm_per_μm": 0, "efficiency_of_an_ideal_solar_cell_0.5_μm_thick_by_direct_absorption_percent": 3.0}, "ground_state": {"method": "r²SCAN", "program": "dft", "energy_above_hull_meV_per_atom": 0, "magnetic_order": "none"}, "notes_on_the_results": {"notes": ["Every transition is moved up by 0.46 eV, which makes the least direct gap 3.06 eV, as in HSE06. The band gap in HSE06 is 2.50 eV, and without phonons nothing is absorbed between the two.", "The transition across r²SCAN's least direct gap, at A, is allowed: its Kane energy 2|p|²/m is 10.33 eV, as a mean over polarisations (15 across c and 0.00 along c). That is summed over the 2 transitions within about 0.03 eV of the lowest.", "Some polarisation reaches 1 per μm at 3.06 eV, and at 4.10 eV all of them do, a spread of 1.04 eV. By axis, it is first reached at 3.06 eV across c and 4.10 eV along c.", "Up to 10 eV, the mean ε₂, smoothed by 0.1 eV, has peaks of 12 at 4.9 eV and 12 at 6.4 eV.", "The mean index rises by 0.1284 from 656 to 486 nm, for an Abbe number of 13.5, which doesn't count, since with phonons the crystal would absorb some of that light across its indirect gap.", "Sunlight (AM1.5G) offers 6.2 mA/cm² above the band gap of 2.50 eV, of which a film 500 nm thick on a mirror, with no reflection at its front, absorbs 1.5 by direct transitions. With only the radiative loss of a perfect absorber with that gap, a film's efficiency would be 3.0%. With so indirect a gap a real film also absorbs with a phonon's help, as silicon does, and could be far more efficient."]}, "run_times": {"this_property": ["HSE06 single point (3 atoms, 6×6×6 k-mesh): 5 s on 16 vCPUs (AMD EPYC).", "r²SCAN single point with independent-particle optics (3 atoms, 8×8×8 k-mesh, 25 bands, k·p interpolation between the k-points): 13 s on 4 vCPUs (Intel Xeon).", "r²SCAN single point with independent-particle optics (3 atoms, 8×8×8 k-mesh, 1 k-point for the optics, 11 empty bands): 5 s on 4 vCPUs (Intel Xeon).", "Together these used 2.5 vCPU-minutes."]}}